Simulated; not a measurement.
{"subject": "Diffusion of one Ta adatom on bare tetragonal W₂N(001), of the β-Mo₂N type", "series": ["Adatoms on bare tetragonal W₂N(001), of the β-Mo₂N type, in which the adatom changes", "Ta adatoms on bare faces of compounds and semiconductors, in which the substrate changes"], "substrate": "The cell has W₆₄N₃₂ and one adatom, in 12.10 × 12.10 Å at 90°, and is 21.8 Å high. The slab was cut from the bulk crystal, with 4 atomic layers. The lowest 2 are held at the bulk's places. The best arrangements from annealing with the learned potential PET-MAD-S were at most 0.01 eV lower in DFT. Its lattice constants are r²SCAN+rVV10's. This ordered crystal is a model of the cubic phase, whose N atoms are disordered. So a structure in which the slab's atoms have moved far can count some of that gain as binding. The clean slab was relaxed in each semilocal method, also from one random shake, which found nothing lower by over 0.02 eV.", "method": {"rev-vdW-DF2": "Plane-wave PAW in the DFT code, with a cutoff of 510 eV (the middle of a smooth one), 3 × 3 k-points centred on Γ, Gaussian smearing of 0.15 eV extrapolated to zero, and a dipole correction. Sites and saddles were run without spin, unless a test of each found a lower magnetic state. Each site and saddle is converged to 0.03 eV/Å on DFT's own forces, and each saddle's DFT curvature along its path is negative or nearly zero, unless a doubt says otherwise. Forces had an SCF tolerance of 1e-6 eV an atom, which is looser than the default. Each energy had the default, and the program's search for lower electronic states. In a magnetic slab that search keeps the order of the slab's moments.", "r²SCAN+rVV10": "Converged in the same way in the same cell, with a cutoff of 510 eV. Its points began at rev-vdW-DF2's, and it had no search of its own for other sites or paths.", "RPBE": "Converged in the same way in the same cell, with a cutoff of 510 eV. Its points began at rev-vdW-DF2's, and it had no search of its own for other sites or paths.", "search": "The learned potential PET-MAD-S v1.6.0 and then PET-OMAD-S v1.0.0, corrected to this case's 41 rev-vdW-DF2 points, proposed the structures. From 9 unlike places it found 3 sites and traced 4 paths between sites. Exchange with the surface's atoms isn't covered. Every energy here is DFT's, but which sites a saddle joins, and the stability of each point in other directions, rest on that corrected potential.", "left_out": "The energies have no zero-point or thermal part, and no spin–orbit coupling. The cell is neutral, and the surface has no defects but those named."}, "known_errors": ["Against 87 measured barriers on flat faces, mostly of metals, r²SCAN+rVV10's median error is 26% (0.08 eV), more often too high than too low, which misses our mark of 20%. Between cases that share an adatom or a substrate and differ by over 0.1 eV, it has the right order in 169 of 186 pairs, with a mean error of 47% of the mean difference. The measurements have errors too, and those of different laboratories sometimes differ severalfold. Only 9 of them aren't on metals (Ge(001), Si(001), TiO2(110), graphene), and there the median error is 31% (0.09 eV), or 26% in PBEsol.", "Against 26 measured adsorption energies of metal atoms, nearly all on metals, r²SCAN+rVV10's median error is 26% (0.53 eV; always guessing the measured median gives 15%), and it binds too strongly in 21. That misses our mark of 10%.", "A harder search from other starts, begun on another potential, was made for 19 random cases of this sort (4 slower ones, on the less symmetric faces above all, had not ended, and may do worse). It changed 1 of 18 barriers by over 0.03 eV (+0.12 eV), and 3 more had a value in only one of the searches. Rearranged structures are only met by chance, and it met one over 0.1 eV below the usual search's lowest in 4 of those cases. In one its lowest site was 0.1 eV (3%) lower.", "Thicker or wider slabs of this sort weren't tried with an adatom."], "meanings": "An adsorption energy is from the clean slab and the free atom, and is negative where the atom binds. A barrier for hopping is the highest saddle on the lowest route that was found from the adatom's lowest site to a copy of it, less that site's energy. A structure counts as rearranged, and not as a site, if an atom of the slab has left its place, or if the adatom lies over 2 Å below where it would touch the slab from above (by covalent radii).", "doubts": ["Some of these results are doubtful; see the notes after them."], "energies_eV": {"barrier for hopping, in the easiest direction": {"rev-vdW-DF2": 1.18, "r²SCAN+rVV10": 1.253, "RPBE": 1.134}, "adsorption energy": {"rev-vdW-DF2": -6.745, "r²SCAN+rVV10": -6.721, "RPBE": -5.786}, "adsorption energy in the rearranged structure": {"rev-vdW-DF2": -8.051}}, "agreement_between_methods": ["The barrier for hopping spans 0.119 eV among these 3 methods, or 10% of their mean size.", "The adsorption energy spans 0.959 eV among these 3 methods, or 15% of their mean size.", "They agree on the sign of each energy that more than one of them gives."], "routes_in_rev-vdW-DF2": {"barrier for hopping, in the easiest direction": "Routes of this height span the whole plane. On the corrected potential one of them has 2 moves, of 3.0 and 3.0 Å, and advances by (-3.0, -3.0) Å."}, "sites_and_saddles_in_rev-vdW-DF2": {"lowest site": {"nearest_neighbours_A": "2 W at 2.62, 2 W at 2.68", "height_over_the_clean_slab's_outermost_atom_A": 1.38, "most_displaced_atom_of_the_slab": "N, by 0.12 Å", "adatom's_Bader_charge_e": 0.32, "adatom's_Hirshfeld_moment_muB": 0.0, "change_in_the_work_function_eV": -0.29, "atoms_around_the_adatom_A": "Ta 0.00 0.00 0.00; W -1.47 1.47 -1.60; W 1.47 -1.47 -1.60; W -1.49 -1.48 -1.66; W 1.48 1.48 -1.66; W 0.00 0.00 -3.41; N -0.01 3.11 -1.46; N 3.11 -0.01 -1.46; N 0.01 -3.11 -1.46; N -3.11 0.01 -1.46"}, "saddle of the hop": {"energy_over_the_lowest_site_eV": 1.18, "nearest_neighbours_A": "1 N at 2.42, 1 W at 2.43, 1 W at 2.54", "height_over_the_clean_slab's_outermost_atom_A": 1.62, "most_displaced_atom_of_the_slab": "W, by 0.15 Å", "adatom's_Bader_charge_e": 0.41, "adatom's_Hirshfeld_moment_muB": 0.0, "change_in_the_work_function_eV": -0.27, "adatom's_rough_share_of_the_motion_along_the_path": 0.92, "atoms_around_the_adatom_A": "Ta 0.00 0.00 0.00; N -1.77 0.19 -1.63; W -0.19 -1.36 -2.01; W -0.09 1.74 -1.84; W 2.71 -1.24 -1.85; N 1.33 -2.93 -1.75; W 2.79 1.65 -1.94; N 1.34 3.27 -1.65; W 1.35 0.26 -3.69; W -3.28 -1.41 -1.87; W -3.23 1.68 -1.96"}, "other site 1": {"energy_over_the_lowest_site_eV": 0.151, "nearest_neighbours_A": "1 N at 2.00, 2 W at 2.78, 1 W at 2.81, 1 W at 2.82", "height_over_the_clean_slab's_outermost_atom_A": 1.52, "most_displaced_atom_of_the_slab": "N, by 0.48 Å", "adatom's_Bader_charge_e": 0.49, "adatom's_Hirshfeld_moment_muB": 0.0, "change_in_the_work_function_eV": -0.38, "atoms_around_the_adatom_A": "Ta 0.00 0.00 0.00; N 0.01 0.00 -2.00; W -1.49 1.49 -1.81; W 1.50 -1.50 -1.81; W -1.57 -1.58 -1.71; W 1.58 1.58 -1.71; W 0.00 0.00 -3.98"}, "rearranged structure": {"energy_over_the_lowest_site_eV": -1.306, "nearest_neighbours_A": "1 N at 1.94, 1 W at 2.55, 1 W at 2.62, 1 W at 2.98", "height_over_the_clean_slab's_outermost_atom_A": 1.42, "most_displaced_atom_of_the_slab": "N, by 1.81 Å, with its neighbours 1 Ta at 1.94, 2 W at 2.01 Å", "adatom's_Bader_charge_e": 0.69, "adatom's_Hirshfeld_moment_muB": 0.0, "change_in_the_work_function_eV": -0.2, "atoms_around_the_adatom_A": "Ta 0.00 0.00 0.00; N -1.91 0.09 -0.31; W 1.05 -1.47 -1.79; W 1.15 1.69 -1.64; W -2.06 -1.44 -1.61; W -2.02 1.51 -1.74; W -0.53 0.08 -3.52; N 0.99 1.55 -3.70"}}, "clean_surface": {"work_function_eV": {"rev-vdW-DF2": 4.22, "r²SCAN+rVV10": 3.87, "RPBE": 3.7}, "top_layer's_d_band_centre_from_the_Fermi_level_eV": {"rev-vdW-DF2": {"W": -0.22}}, "largest_Hirshfeld_moment_of_an_atom_muB": {"rev-vdW-DF2": 0.0, "r²SCAN+rVV10": 0.42, "RPBE": 0.0}}, "free_atom": {"moment_muB": {"rev-vdW-DF2": 3.0, "r²SCAN+rVV10": 3.0, "RPBE": 3.0}}, "notes_on_the_results": {"doubts": ["The search met a structure in which the atom has gone beneath the surface, or displaced or reacted with its atoms, and which is 1.31 eV lower in rev-vdW-DF2. So any barriers are those of a metastable adatom, and the barrier to that structure, which wasn't calculated, may be lower.", "In rev-vdW-DF2 a path between sites that is lower than the hop leads down into a rearranged structure, on the corrected potential. It wasn't counted as a hop, so the atom may well sink or react before it hops, and no rates are given.", "The clean slab is magnetic in r²SCAN+rVV10 (up to 0.42 μB on an atom), but not in rev-vdW-DF2 and RPBE. That magnetism may be an error of the functional, which its values then carry."]}, "run_times": ["r²SCAN+rVV10 relaxation of a clean slab (96 atoms): 4,241 s on 16 vCPUs (AMD EPYC).", "rev-vdW-DF2 relaxation of a clean slab, 2 runs (96 atoms): 83 to 609 s each on 16 vCPUs (AMD EPYC).", "search for sites and paths on the learned potential PET-MAD-S v1.6.0 (97 atoms): 1,329 s on 8 vCPUs (Intel Xeon).", "rev-vdW-DF2 single points that steer the search in the DFT code, 14 runs (97 atoms): 213 to 694 s each on 16 vCPUs (AMD EPYC, AMD EPYC 9755, Intel Xeon, Intel Xeon 6975P-C).", "search for sites and paths on the learned potential PET-OMAD-S v1.0.0, corrected to the DFT points so far (97 atoms): 359 s on 16 vCPUs (Intel Xeon).", "search for sites and paths on the learned potential PET-OMAD-S v1.0.0, corrected to the DFT points so far, 2 runs (97 atoms): 260 to 800 s each on 8 vCPUs (AMD EPYC).", "rev-vdW-DF2 points that settle a minimum, and its search for lower states, in the DFT code, 3 runs (97 atoms): 581 to 688 s each on 16 vCPUs (AMD EPYC).", "rev-vdW-DF2 points that settle a saddle, and its search for lower states, in the DFT code (97 atoms): 2,418 s on 16 vCPUs (Intel Xeon 6975P-C).", "rev-vdW-DF2 single point of a clean slab, with the search for lower states, in the DFT code (96 atoms): 494 s on 16 vCPUs (AMD EPYC).", "rev-vdW-DF2 states of a free atom in the DFT code (1 atoms): 44 s on 8 vCPUs (AMD EPYC).", "rev-vdW-DF2 single points for the adatom's vibrations in the DFT code, 2 runs (97 atoms): 288 to 891 s each on 16 vCPUs (AMD EPYC, Intel Xeon Platinum 8488C).", "r²SCAN+rVV10 single point of a clean slab, with the search for lower states, in the DFT code (96 atoms): 2,862 s on 16 vCPUs (AMD EPYC).", "r²SCAN+rVV10 states of a free atom in the DFT code (1 atoms): 64 s on 8 vCPUs (AMD EPYC).", "r²SCAN+rVV10 points that settle a minimum, and its search for lower states, in the DFT code, 2 runs (97 atoms): 2,167 to 3,859 s each on 32 vCPUs (AMD EPYC 9755, Intel Xeon).", "r²SCAN+rVV10 points that settle a saddle, and its search for lower states, in the DFT code (97 atoms): 2,197 s on 32 vCPUs (Intel Xeon).", "RPBE relaxation of a clean slab, 2 runs (96 atoms): 103 to 472 s each on 16 vCPUs (AMD EPYC).", "RPBE single point of a clean slab, with the search for lower states, in the DFT code (96 atoms): 574 s on 16 vCPUs (AMD EPYC).", "RPBE states of a free atom in the DFT code (1 atoms): 22 s on 8 vCPUs (AMD EPYC).", "RPBE points that settle a minimum, and its search for lower states, in the DFT code, 2 runs (97 atoms): 1,201 to 2,361 s each on 16 vCPUs (Intel Xeon, Intel Xeon 6975P-C).", "RPBE points that settle a saddle, and its search for lower states, in the DFT code (97 atoms): 965 s on 16 vCPUs (AMD EPYC)."]}